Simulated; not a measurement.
{"formula": "Rh2(SeO3)3", "space_group": "P6_3/m", "property": "infrared spectrum", "method": {"name": "r²SCAN, from the harmonic vibrations at Γ and the Born charges", "program": "dft", "known_error": "In our tests of r²SCAN on 200 measured infrared and Raman lines of 41 crystals, half of the frequencies were within 1.6% and nine in ten within 7%, soft ones worst, but no intensity was compared with a measurement."}, "notes": ["By symmetry, the optical modes are 8Ag + 6E1g + 8E2g, seen in Raman spectra alone; 5Au + 7E1u, seen in infrared spectra alone; and 6Bg + 8Bu + 6E2u, seen in neither.", "Only a few kinds of bond are examined in naming a mode's motion, so it may also stretch others.", "The lines are at their harmonic, transverse frequencies. Stability away from Γ wasn't calculated. Intensities are areas, averaged over directions and for a mole of the formula as it's written. A relative one has the largest as 100, and is null where symmetry forbids the line. Brackets give the direction of the field that is absorbed. Only the main shares of the kinetic energy are given.", "The remaining notes are on the crystal's structure and ground state.", "In our tests on compounds of Rh, Ir, Pd, Pt or Au with oxygen or a halogen, the gap in r²SCAN was typically 30 to 50% narrower than HSE06's, which may itself be too wide."], "caution": "Some of these results are doubtful; see the notes after them.", "values": {"infrared_active_lines": 12, "strongest_line_cm-1": 547, "its_intensity_km_per_mol": 3349, "total_intensity_km_per_mol": 9416, "highest_polar_longitudinal_frequency_cm-1": 879, "lines": [{"frequency_cm-1": 91, "symmetry": "E2g", "relative_intensity": null, "raman_active": true, "kinetic_energy": "Se 41%, Rh 37%, O 22%"}, {"frequency_cm-1": 91, "symmetry": "Bg", "relative_intensity": null, "raman_active": false, "kinetic_energy": "O 43%, Rh 40%, Se 17%"}, {"frequency_cm-1": 111, "symmetry": "E2u", "relative_intensity": null, "raman_active": false, "kinetic_energy": "O 68%, Rh 27%"}, {"frequency_cm-1": 112, "symmetry": "E1g", "relative_intensity": null, "raman_active": true, "kinetic_energy": "O 43%, Rh 42%, Se 15%"}, {"frequency_cm-1": 116, "symmetry": "Bu", "relative_intensity": null, "raman_active": false, "kinetic_energy": "Se 69%, O 31%", "motion": "shifts SeO₃ groups"}, {"frequency_cm-1": 144, "symmetry": "E1g", "relative_intensity": null, "raman_active": true, "kinetic_energy": "O 56%, Se 41%", "motion": "shifts SeO₃ groups"}, {"frequency_cm-1": 150, "symmetry": "Ag", "relative_intensity": null, "raman_active": true, "kinetic_energy": "Se 74%, O 25%", "motion": "shifts SeO₃ groups"}, {"frequency_cm-1": 157, "symmetry": "Ag", "relative_intensity": null, "raman_active": true, "kinetic_energy": "Se 69%, O 24%", "motion": "shifts SeO₃ groups"}, {"frequency_cm-1": 159, "symmetry": "E2u", "relative_intensity": null, "raman_active": false, "kinetic_energy": "Se 55%, Rh 26%, O 19%", "motion": "shifts SeO₃ groups"}, {"frequency_cm-1": 160, "symmetry": "E2g", "relative_intensity": null, "raman_active": true, "kinetic_energy": "Se 70%, O 21%", "motion": "shifts SeO₃ groups"}, {"frequency_cm-1": 167, "symmetry": "E1u (⊥ c)", "relative_intensity": 2, "raman_active": false, "kinetic_energy": "Se 76%, O 22%", "motion": "shifts SeO₃ groups"}, {"frequency_cm-1": 180, "symmetry": "Bg", "relative_intensity": null, "raman_active": false, "kinetic_energy": "O 64%, Se 28%"}, {"frequency_cm-1": 189, "symmetry": "Bu", "relative_intensity": null, "raman_active": false, "kinetic_energy": "Se 69%, O 18%", "motion": "shifts SeO₃ groups"}, {"frequency_cm-1": 198, "symmetry": "Au (∥ c)", "relative_intensity": 2, "raman_active": false, "kinetic_energy": "O 92%", "motion": "turns SeO₃ groups"}, {"frequency_cm-1": 209, "symmetry": "Bg", "relative_intensity": null, "raman_active": false, "kinetic_energy": "O 45%, Rh 31%, Se 24%", "motion": "shifts SeO₃ groups"}, {"frequency_cm-1": 222, "symmetry": "E2u", "relative_intensity": null, "raman_active": false, "kinetic_energy": "O 71%, Rh 16%", "motion": "turns SeO₃ groups"}, {"frequency_cm-1": 227, "symmetry": "E2g", "relative_intensity": null, "raman_active": true, "kinetic_energy": "O 51%, Se 31%, Rh 18%", "motion": "shifts SeO₃ groups"}, {"frequency_cm-1": 245, "symmetry": "E1g", "relative_intensity": null, "raman_active": true, "kinetic_energy": "O 58%, Rh 25%, Se 17%"}, {"frequency_cm-1": 246, "symmetry": "Ag", "relative_intensity": null, "raman_active": true, "kinetic_energy": "O 68%, Rh 27%"}, {"frequency_cm-1": 258, "symmetry": "Au (∥ c)", "relative_intensity": 2, "raman_active": false, "kinetic_energy": "Rh 46%, Se 32%, O 22%"}, {"frequency_cm-1": 262, "symmetry": "E1u (⊥ c)", "relative_intensity": 8, "raman_active": false, "kinetic_energy": "O 47%, Se 28%, Rh 25%"}, {"frequency_cm-1": 281, "symmetry": "Bu", "relative_intensity": null, "raman_active": false, "kinetic_energy": "O 55%, Rh 40%"}, {"frequency_cm-1": 298, "symmetry": "E1u (⊥ c)", "relative_intensity": 6, "raman_active": false, "kinetic_energy": "O 50%, Se 28%, Rh 22%", "motion": "bends SeO₃ groups"}, {"frequency_cm-1": 309, "symmetry": "E2g", "relative_intensity": null, "raman_active": true, "kinetic_energy": "O 60%, Se 29%", "motion": "bends SeO₃ groups"}, {"frequency_cm-1": 328, "symmetry": "Ag", "relative_intensity": null, "raman_active": true, "kinetic_energy": "Rh 56%, O 25%, Se 20%"}, {"frequency_cm-1": 335, "symmetry": "Bu", "relative_intensity": null, "raman_active": false, "kinetic_energy": "O 47%, Rh 31%, Se 22%", "motion": "bends SeO₃ groups"}, {"frequency_cm-1": 355, "symmetry": "Au (∥ c)", "relative_intensity": 4, "raman_active": false, "kinetic_energy": "O 88%", "motion": "turns SeO₃ groups"}, {"frequency_cm-1": 376, "symmetry": "E1u (⊥ c)", "relative_intensity": 4, "raman_active": false, "kinetic_energy": "O 95%", "motion": "turns SeO₃ groups"}, {"frequency_cm-1": 378, "symmetry": "Bg", "relative_intensity": null, "raman_active": false, "kinetic_energy": "O 77%", "motion": "turns SeO₃ groups"}, {"frequency_cm-1": 388, "symmetry": "Ag", "relative_intensity": null, "raman_active": true, "kinetic_energy": "O 91%"}, {"frequency_cm-1": 395, "symmetry": "E1g", "relative_intensity": null, "raman_active": true, "kinetic_energy": "O 64%, Rh 25%", "motion": "turns SeO₃ groups"}, {"frequency_cm-1": 401, "symmetry": "Bu", "relative_intensity": null, "raman_active": false, "kinetic_energy": "O 92%", "motion": "turns SeO₃ groups"}, {"frequency_cm-1": 410, "symmetry": "E2u", "relative_intensity": null, "raman_active": false, "kinetic_energy": "O 60%, Rh 28%", "motion": "turns SeO₃ groups"}, {"frequency_cm-1": 411, "symmetry": "E2g", "relative_intensity": null, "raman_active": true, "kinetic_energy": "O 85%"}, {"frequency_cm-1": 474, "symmetry": "E2u", "relative_intensity": null, "raman_active": false, "kinetic_energy": "O 97%", "motion": "bends SeO₃ groups"}, {"frequency_cm-1": 480, "symmetry": "Bu", "relative_intensity": null, "raman_active": false, "kinetic_energy": "O 75%, Se 17%", "motion": "bends SeO₃ groups"}, {"frequency_cm-1": 486, "symmetry": "E1g", "relative_intensity": null, "raman_active": true, "kinetic_energy": "O 94%", "motion": "bends SeO₃ groups"}, {"frequency_cm-1": 491, "symmetry": "Au (∥ c)", "relative_intensity": 27, "raman_active": false, "kinetic_energy": "O 89%", "motion": "bends SeO₃ groups"}, {"frequency_cm-1": 493, "symmetry": "E2g", "relative_intensity": null, "raman_active": true, "kinetic_energy": "O 79%", "motion": "bends SeO₃ groups"}, {"frequency_cm-1": 496, "symmetry": "Bg", "relative_intensity": null, "raman_active": false, "kinetic_energy": "O 89%", "motion": "bends SeO₃ groups"}, {"frequency_cm-1": 511, "symmetry": "Ag", "relative_intensity": null, "raman_active": true, "kinetic_energy": "O 81%, Se 15%", "motion": "bends SeO₃ groups"}, {"frequency_cm-1": 520, "symmetry": "E1u (⊥ c)", "relative_intensity": 5, "raman_active": false, "kinetic_energy": "O 84%", "motion": "bends SeO₃ groups"}, {"frequency_cm-1": 547, "symmetry": "E1u (⊥ c)", "relative_intensity": 100, "raman_active": false, "kinetic_energy": "O 89%", "motion": "stretches Se–O antisymmetrically"}, {"frequency_cm-1": 552, "symmetry": "Ag", "relative_intensity": null, "raman_active": true, "kinetic_energy": "O 95%", "motion": "stretches Se–O antisymmetrically"}, {"frequency_cm-1": 581, "symmetry": "E2g", "relative_intensity": null, "raman_active": true, "kinetic_energy": "O 91%", "motion": "stretches Se–O"}, {"frequency_cm-1": 634, "symmetry": "Bu", "relative_intensity": null, "raman_active": false, "kinetic_energy": "O 92%", "motion": "stretches Se–O"}, {"frequency_cm-1": 791, "symmetry": "E1g", "relative_intensity": null, "raman_active": true, "kinetic_energy": "O 85%", "motion": "stretches Se–O antisymmetrically"}, {"frequency_cm-1": 797, "symmetry": "E2u", "relative_intensity": null, "raman_active": false, "kinetic_energy": "O 84%, Se 16%", "motion": "stretches Se–O antisymmetrically"}, {"frequency_cm-1": 801, "symmetry": "Au (∥ c)", "relative_intensity": 95, "raman_active": false, "kinetic_energy": "O 85%", "motion": "stretches Se–O antisymmetrically"}, {"frequency_cm-1": 813, "symmetry": "Bg", "relative_intensity": null, "raman_active": false, "kinetic_energy": "O 83%, Se 17%", "motion": "stretches Se–O antisymmetrically"}, {"frequency_cm-1": 848, "symmetry": "Ag", "relative_intensity": null, "raman_active": true, "kinetic_energy": "O 91%", "motion": "stretches Se–O"}, {"frequency_cm-1": 851, "symmetry": "E1u (⊥ c)", "relative_intensity": 27, "raman_active": false, "kinetic_energy": "O 90%", "motion": "stretches Se–O"}, {"frequency_cm-1": 858, "symmetry": "E2g", "relative_intensity": null, "raman_active": true, "kinetic_energy": "O 90%", "motion": "stretches Se–O"}, {"frequency_cm-1": 869, "symmetry": "Bu", "relative_intensity": null, "raman_active": false, "kinetic_energy": "O 90%", "motion": "stretches Se–O"}]}, "structure": {"cell": {"a": 7.854, "c": 7.482}, "sites": [["Rh", "4f", "1/3", "2/3", 0.0632], ["Se", "6h", 0.3135, 0.0411, 0.25], ["O", "6h", 0.11, 0.5366, 0.25], ["O", "12i", 0.1823, 0.7701, 0.569]], "relaxed_in": "r²SCAN", "starting_structure": "a calculated one from the Open Quantum Materials Database"}, "ground_state": {"method": "r²SCAN", "program": "dft", "energy_above_hull_meV_per_atom": 13, "magnetic_order": "none"}, "notes_on_the_results": {"notes": ["The second strongest line, at 801 cm⁻¹, is 95% as strong as the strongest, so a small error could make them change places.", "The Born charges, as means over directions and each element's atoms, are 2.98 for Rh, 3.06 for Se and −1.68 for O. A line's dipole needn't follow from the mean Born charges, since their principal values run from 2.52 to 3.89 for Rh, from 0.89 to 4.34 for Se and from −3.46 to −0.17 for O."]}, "run_times": {"this_property": ["r²SCAN DFPT Γ-point phonons, permittivity and Born charges with their ground state (28 atoms, 4×4×4 k-mesh, further k-points of its own for the field's response): 2.3 min on 16 vCPUs (Intel Xeon)."]}}